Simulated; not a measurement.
{"formula": "Ba3PdIn", "space_group": "C2/m", "property": "magnetic ground state among collinear orders", "method": {"name": "r²SCAN", "program": "dft", "known_error": "On metals with no moment on V to Ni or in an f shell in our tests, it told rightly whether a magnet has a net moment or is an antiferromagnet in 4 of 7, gave moments to 7 of 18 that have no magnetic order, and made weak magnets' moments several times too large. Its competing phases and elements may have used any of our builds. Put on one zero, their energies agreed within 0.13 meV per atom in nine of ten, but about one magnetic run in fifty ended in another state."}, "notes": ["The moments are spins alone, and a site's is that within a sphere whose radius is about 0.4 of its atom's shortest bond.", "A label such as Ba2 counts that element's sites, in the structure's order.", "r²SCAN can give a metal moments that are too large, or that the real one lacks, and can choose the wrong order."], "caution": "Some of these results are doubtful; see the notes after them.", "values": {"magnetic_order": "ferromagnetic", "kind_of_order_is_decided_in_this_method": false, "net_moment_μB_per_formula_unit": 0.12, "magnetisation_T": 0.007, "site_moments_μB": {"Ba2": -0.03, "In": 0.05}, "spin_polarisation_at_fermi_level_percent": -23, "list_of_orders": [{"order": "parallel spins", "energy_meV_per_magnetic_atom": 0}, {"order": "no moments", "energy_meV_per_magnetic_atom": 28}]}, "structure": {"cell": {"a": 17.763, "b": 4.712, "c": 11.725, "beta": 122.96}, "sites": [["Ba", "4i", 0.0957, 0, 0.4532], ["Ba", "4i", 0.3343, 0, 0.1849], ["Ba", "4i", 0.3637, 0, 0.7918], ["Pd", "4i", 0.2665, 0, 0.4367], ["In", "4i", 0.0614, 0, 0.9257]], "relaxed_in": "r²SCAN", "starting_structure": "a calculated one from the Alexandria database"}, "ground_state": {"method": "r²SCAN", "program": "dft", "energy_above_hull_meV_per_atom": 78}, "notes_on_the_results": {"notes": ["By their coarse meshes of k-points, the list's energies can be several meV off.", "The polarisation is averaged over about 0.1 eV, and is negative since it favours the minority spin.", "The magnetic order is undecided, since no order with opposed spins was tried. The values are for parallel spins.", "This is the lowest state found from two collinear starts. The list's distances and energies, per magnetic atom, are from rougher runs with fewer k-points, on the structure relaxed from parallel spins. With the two compared states relaxed and with the full k-points, the best other state lies 21 meV per magnetic atom higher. The atoms that count as magnetic here are 1/3 of the Ba and all of the In."]}}